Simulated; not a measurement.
{"formula": "CrFeP2", "space_group": "Pmc2_1", "property": "orbital make-up of the electronic states", "method": {"name": "r²SCAN, with Löwdin's projections of the states", "program": "our DFT code", "known_error": "In our tests on 61 crystals, our DFT code and VASP agreed within 0.05 eV on a centre and 1 point on a share nine times in ten, but another choice of orbitals often changes a share by 10 to 60% of itself, and typically moves a centre by 0.1 eV, or by 0.3 for an early metal's d and 0.7 for a metal's p."}, "notes": ["Our DFT code projects the states on free atoms' orbitals, made orthogonal by Löwdin's method, and our own script averages over energy, so counts and shares are approximate.", "A shell's centre is the mean energy of the middle 80% of its filled states, over all its element's atoms, and its marks are the means around their 10% and 90% points. Its count includes its share of the bonds, so a formally empty shell has one too.", "Energies are from the Fermi level, and states are counted down to −12 eV, or −17 for Cr 3d and P 3p. A shell may have gaps between its marks, so its centre is a mean and needn't be a level. Weight in a distant band can pull a mark far out, and the centre too.", "Densities of states are of both spins, and are converged to about 5%, except beside narrow peaks and in dips. Those at the Fermi level are averaged over about 0.1 eV, so beside a steep edge they take in its tail.", "The rest of the states lies in shells that aren't named, such as most elements' outer s, or in no orbital, as between the atoms. Most metals' empty p shells aren't projected on, so their neighbours' counts and shares take in part of that weight.", "The remaining notes are on the crystal's structure and ground state.", "r²SCAN puts the magnetic metals Cr, Fe and Co too low in energy beside many of their compounds, so one that has been made can seem unstable, most of all where that element is among its competing phases.", "r²SCAN can give a metal moments that are too large, or that the real one lacks, and can choose the wrong order."], "structure": {"cell": {"a": 3.062, "b": 5.92, "c": 5.298}, "sites": [["Cr", "2a", 0, 0.0483, 0], ["Fe", "2b", 0.5, 0.4465, 0.0116], ["P", "2a", 0, 0.3234, 0.3158], ["P", "2b", 0.5, 0.1921, 0.6941]], "relaxed_in": "r²SCAN", "starting_structure": "a calculated one from the Materials Project"}, "values": {"filled_shells": {"Cr 3d": {"electrons_per_atom": 5.3, "centre_eV": -2.41, "lower_mark_eV": -6.4, "upper_mark_eV": -0.6}, "Fe 3d": {"electrons_per_atom": 7.0, "centre_eV": -2.45, "lower_mark_eV": -5.2, "upper_mark_eV": -0.7}, "P 3p": {"electrons_per_atom": 3.5, "centre_eV": -4.84, "lower_mark_eV": -8.3, "upper_mark_eV": -2.2}}, "states_at_the_fermi_level_per_eV_per_atom": 0.14, "mean_states_per_eV_per_atom_in_ranges_from_the_fermi_level": {"−1.5 to 0 eV": 0.81, "−0.3 to 0 eV": 0.26, "0 to 0.3 eV": 0.28, "0 to 1.5 eV": 0.51}, "shares_at_the_fermi_level_percent": {"Cr 3d": 40, "Fe 3d": 40, "P 3p": 13, "the rest": 6}, "states_at_the_fermi_level_per_eV_per_atom_of_its_element": {"Cr 3d": 0.23, "Fe 3d": 0.23, "P 3p": 0.037}}, "ground_state": {"method": "r²SCAN", "program": "our DFT code", "energy_above_hull_meV_per_atom": 40, "magnetic_order": "antiferromagnetic"}, "notes_on_the_results": {"notes": ["Within 1.5 eV of the Fermi level the density of states, per eV and atom and averaged over about 0.1 eV, is highest (1.17) at −1.15 eV. It stays above half of that from −1.58 to −0.33 eV, which reaches beyond those 1.5 eV. Within 1.5 eV of the Fermi level it is lowest (0.14) at −0.05 eV."]}, "run_times": {"this_property": ["Our DFT code, r²SCAN single point with density of states (16 atoms, 252 k-points, 1,638-point k-mesh for the density of states, spin-polarised): 68 s on 16 vCPUs (AMD EPYC)."]}}